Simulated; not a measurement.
{"reaction": "[Cu(H₂O)₆]²⁺ + C₂F₃O₂⁻ ⇌ [Cu(C₂F₃O₂)(H₂O)₅]⁺ + H₂O", "what": "Binding of C₂F₃O₂⁻, to give Cu(II) with 1 × trifluoroacetate, at a net charge of +1", "ligand": {"name": "trifluoroacetate", "as_a_neutral_molecule": "C₂HF₃O₂", "SMILES_without_its_movable_protons,_and_with_its_donors_numbered": "[O-:1]C(C(F)(F)F)=[O:2]"}, "about": "An equilibrium in water at 25 °C and infinite dilution, of the sort that decides what wet etches, cleans and polishes dissolve and keep in solution. A complex here has one central atom, and is given in its lowest form found, with whatever number of bound waters that has. Ions and ligands are crossed to fill series, so many of these species would really precipitate, polymerise or react further, or form too slowly to be seen, and none of that is considered.", "series": ["Binding of C₂F₃O₂⁻, to give M(II) with 1 × trifluoroacetate, at a net charge of +1", "Binding of L, with a charge of −1, to give Cu(II) with 1 × L, at a net charge of +1", "Binding of C₂F₃O₂⁻, to give Cu(II) with n × trifluoroacetate, at a net charge of +2 − n"], "method": {"solvent": "There are two models of the water, both inside a continuum. The fuller one gives each solute 12 explicit outer waters, beyond any that are bound to its centre. The other has no outer waters. The continuum has no hydrogen bonds, and hydrates small or highly charged ions too weakly, so without outer waters a reaction that neutralises charge is often too favourable by many powers of ten.", "structures": "The learned potential OrbMol-v2, with a cheap continuum and corrections from DFT, searched the number of bound waters, the donors, the protons' places, the shape and the conformation. The lowest forms were then relaxed in B3LYP-D4 by PySCF, in C-PCM water with SMD's radii, with def2-SVP on H to F, def2-TZVP on heavier atoms (less the main groups' f functions), and diffuse functions on N, chalcogens and halogens. They were ranked by their free energy in ωB97M-V, the main method, less 8 kJ/mol for each bound water, which is our estimate of its gain from outer waters. The lowest was given outer waters, as were any close second and any likely form with one or two more bound waters, which may last only among outer ones. The lowest of those was then taken, by that method and the potential's vibrations, or by DFT's own where those were in doubt. It's used in every method. The model with no outer waters uses the form from which that cluster was begun, which needn't be its own lowest. Except under its clusters, a species is described below as it is with no outer waters.", "outer_waters": "The learned potential searched about 250 arrangements of the outer waters on that form, and B3LYP-D4 relaxed the whole of the likeliest cluster in which the solute keeps its protons and ligands. Its vibrations are from one-sided differences of DFT's forces, less the potential's estimate of their anharmonic error. A solute X has the chemical potential of X(H₂O)₁₂, less that of (H₂O)₁₂ at a twelfth of the liquid's concentration. One minimum so stands for the liquid's many arrangements. Bound waters may come off as it relaxes, which leaves more than 12 outer ones, and those further ones are subtracted at water's own chemical potential. The solute's conformation isn't searched again among the waters, so it may keep an inner hydrogen bond that they would really open. A free ligand, or an ion with only water's ligands, usually has the mean of two or three independent searches. Any CCSD(T) value with outer waters is ωB97M-V's, plus what CCSD(T) changes in the reaction without them, in which each proton is for this counted as H₃O⁺ less H₂O. There is none if a species has another form among the waters.", "free_energies": "All methods share the terms for nuclear motion: a rigid rotor with B3LYP-D4's unscaled harmonic vibrations, from differences of its forces, with Grimme's free-rotor entropy for modes under about 100 cm⁻¹. Small imaginary wavenumbers, which waters' nearly free turns often give, count as real. The terms include the spin's multiplicity and the symmetry number, which for a complex and its clusters is that of its donors on the nearest ideal polyhedron, halved if it's chiral and its ligand isn't. A linear complex has the whole molecule's, if that is larger. Other forms, conformers and orbital degeneracy aren't counted. Solutes are at 1 mol/L, and water is the pure liquid.", "energies": "Final energies are single points by PySCF, in the def2-TZVPD basis with density fitting, in SMD's continuum of water at 25 °C, with SMD18's radii for Br and I and at least 2 Å for each metal. Elements past Kr have def2's scalar-relativistic core potentials, and there is no other relativity, no spin–orbit coupling and no counterpoise correction. The second continuum is C-PCM, with 1.2 times the van der Waals radii (1.32 Å for H, and at least 2.4 Å for metals) and no surface tensions. The values in a vacuum are on the same structures. There most ions with two or more negative charges don't bind their last electrons, which only the basis holds in. Open shells are unrestricted. Several fillings of the centre's open shell were tried where its levels lie close.", "water": "With outer waters, a water molecule's chemical potential is the step from (H₂O)₁₂ to (H₂O)₁₃, by the means of about 16 searches of each. Without them, it's that of one molecule in the continuum, at 55.34 mol/L.", "properties": "Charges, spins and Wiberg's bond orders are of ωB97M-V's orbitals in SMD, in intrinsic atomic orbitals that are built on the free atoms' Hartree–Fock orbitals. The frontier levels are that calculation's too, where the lowest empty one is often a diffuse state, and the dipole is about the centre of mass.", "tests": "Of 464 species that were searched again with twice the starts, 13 came out over 14 kJ/mol lower with outer waters, which is 2.5 powers of ten in a constant, and 13 as much higher. The largest fall was 25 kJ/mol. Of 925 searches of outer waters on ions that had several, 1 ended over 25 kJ/mol above their middle one, or the lower of two. Such a stray is left out, but wouldn't be noticed in a complex with a ligand, which nearly always has only one. In 189 reactions with no outer waters, ωB97M-V/def2-QZVPPD was 2.9 kJ/mol from the main method on average (4.2% of their free energies' mean size). In 189 reactions with no outer waters, ωB97M-V by Psi4 was 0.9 kJ/mol from the main method on average (1.3% of their free energies' mean size).", "runs": "The runs below include those on rival forms, whose warnings needn't apply to the forms that are used."}, "results": [{"model": "with 12 outer waters", "equation": "[Cu(H₂O)₆]²⁺ + C₂F₃O₂⁻ ⇌ [Cu(C₂F₃O₂)(H₂O)₅]⁺ + H₂O", "known_error": "Against 553 binding constants that were measured, or follow from measured constants, ωB97M-V's values with 12 outer waters were 2.5 powers of ten off on average (50% of their mean size), with a mean error of +1.8. The other methods' average misses were: PBE0-D3(BJ) 3.3, r²SCAN-D4 2.9, CCSD(T) 2.5 (on 131). Between like-charged cases that differ only in the ion or the ligand, the 2741 changes were off by 67% of their measured mean size, and 92% of the 1754 of a power of ten or more had the right sign. Within one oxidation state, the 2708 changes were off by 67% of their measured mean size, and 92% of the 1736 of a power of ten or more had the right sign. The check of ωB97M-V, whose marks were 2 powers of ten, 50% and 85%, was missed. For the 270 with a ligand that we class, like this one, as binding by one donor, the mean error was +0.3, with a standard deviation of 1.9. For the 137 with this case's charges, the mean error was +1.3, with a standard deviation of 2.0. For the 59 with this ion, the mean error was +2.8, with a standard deviation of 2.0. Too few have this ligand to give an error for those.", "scatter": "Independent searches of one solute's outer waters scatter by about 6 kJ/mol, which here is a standard deviation of about 1.3 in the value.", "log₁₀ K of binding": {"ωB97M-V": 2.7, "PBE0-D3(BJ)": 3.0, "r²SCAN-D4": 3.2}, "agreement": "The 3 methods agree in sign, and span 0.5, or 19% of ωB97M-V's value. They share the structures and the model of the water, whose errors aren't in that spread."}, {"model": "with no outer waters", "equation": "[Cu(H₂O)₆]²⁺ + C₂F₃O₂⁻ ⇌ [Cu(C₂F₃O₂)(H₂O)₅]⁺ + H₂O", "known_error": "Against 553 binding constants that were measured, or follow from measured constants, ωB97M-V's values with no outer waters were 9.3 powers of ten off on average (185% of their mean size), with a mean error of +9.3. The other methods' average misses were: PBE0-D3(BJ) 10.0, r²SCAN-D4 10.1, LC-ωPBE-D3(BJ) 10.4, CCSD(T) 9.1 (on 188). Between like-charged cases that differ only in the ion or the ligand, the 2741 changes were off by 121% of their measured mean size, and 93% of the 1754 of a power of ten or more had the right sign. Within one oxidation state, the 2708 changes were off by 120% of their measured mean size, and 93% of the 1736 of a power of ten or more had the right sign. The check of ωB97M-V, whose marks were 2 powers of ten, 50% and 85%, was missed. For the 270 with a ligand that we class, like this one, as binding by one donor, the mean error was +6.9, with a standard deviation of 5.1. For the 137 with this case's charges, the mean error was +7.7, with a standard deviation of 4.2. For the 59 with this ion, the mean error was +9.6, with a standard deviation of 5.4. Too few have this ligand to give an error for those.", "log₁₀ K of binding": {"ωB97M-V": 4.7, "PBE0-D3(BJ)": 5.1, "r²SCAN-D4": 5.8, "LC-ωPBE-D3(BJ)": 4.8}, "agreement": "The 4 methods agree in sign, and span 1.1, or 23% of ωB97M-V's value. They share the structures and the model of the water, whose errors aren't in that spread.", "in_another_continuum": {"ωB97M-V in C-PCM": 8.3}}], "free_energy's_parts_kJ_per_mol": {"ωB97M-V energy in a vacuum": -794.5, "ωB97M-V SMD solvation": 750.0, "B3LYP-D4 nuclear motion, with spin and symmetry": 17.5, "total with no outer waters": -26.9, "ωB97M-V change to the model with outer waters": 11.7, "total with 12 outer waters": -15.2}, "species": [{"species": "[Cu(H₂O)₆]²⁺", "spin": "doublet", "spins_tried": ["doublet"], "ωB97M-V_⟨S²⟩": 0.751, "coordination_number": 6, "shape": "octahedral", "bonds_to_the_centre": [{"donor": "H₂O", "B3LYP-D4_lengths_Å": [2.022, 2.025, 2.027, 2.028, 2.302, 2.309], "ωB97M-V_bond_orders": [0.18, 0.18, 0.18, 0.18, 0.07, 0.07]}], "ωB97M-V_charges_e": {"Cu": 1.49, "H₂O, on average": 0.09}, "ωB97M-V_spin_on_the_centre": 0.81, "most_positive_proton": {"on": "O", "ωB97M-V_charge_e": 0.442, "B3LYP-D4_bond_length_Å": 0.973}, "ωB97M-V_levels_eV": {"highest filled": -11.1, "lowest empty": -1.126}, "ωB97M-V_dipole_D": 3.8, "ωB97M-V_SMD_solvation_energy_kJ_per_mol": -919.8, "B3LYP-D4_zero_point_energy_kJ_per_mol": 385.2, "B3LYP-D4_symmetric_stretch_of_the_bonds_to_the_centre_cm⁻¹": 373, "symmetry_number": 24, "searched": {"relaxations by the learned potential": 264, "constitutions ranked by DFT": 8, "forms that DFT began to relax": 6}, "other_forms": [{"form": "[Cu(H₂O)₅]²⁺", "spin": "doublet", "shape": "square pyramidal", "donors": {"H₂O": 5}, "free_energy_above_it_with_no_outer_waters_kJ_per_mol": {"ωB97M-V": 5.5, "PBE0-D3(BJ)": 2.9, "r²SCAN-D4": 5.8, "LC-ωPBE-D3(BJ)": -0.2}}, {"form": "[Cu(H₂O)₄]²⁺", "spin": "doublet", "shape": "square planar", "donors": {"H₂O": 4}, "free_energy_above_it_with_no_outer_waters_kJ_per_mol": {"ωB97M-V": 33.1, "PBE0-D3(BJ)": 29.0, "r²SCAN-D4": 35.6, "LC-ωPBE-D3(BJ)": 23.6}}], "its_clusters_with_outer_waters": [{"hydrogen_bonds_given_to_the_outer_waters": 12, "hydrogen_bonds_taken_from_them": 5, "ωB97M-V_charge_on_them_e": 0.58, "B3LYP-D4_bonds_to_the_centre_Å": {"H₂O": [2.018, 2.023, 2.03, 2.035, 2.403, 2.435]}, "ωB97M-V_chemical_potential_less_that_with_no_outer_waters_kJ_per_mol": -25.5}, {"hydrogen_bonds_given_to_the_outer_waters": 12, "hydrogen_bonds_taken_from_them": 4, "ωB97M-V_charge_on_them_e": 0.6, "B3LYP-D4_bonds_to_the_centre_Å": {"H₂O": [1.963, 1.994, 2.066, 2.082, 2.33, 2.508]}, "ωB97M-V_chemical_potential_less_that_with_no_outer_waters_kJ_per_mol": -27.8}, {"hydrogen_bonds_given_to_the_outer_waters": 12, "hydrogen_bonds_taken_from_them": 4, "ωB97M-V_charge_on_them_e": 0.62, "B3LYP-D4_bonds_to_the_centre_Å": {"H₂O": [2.004, 2.019, 2.022, 2.033, 2.425, 2.428]}, "ωB97M-V_chemical_potential_less_that_with_no_outer_waters_kJ_per_mol": -25.9}]}, {"species": "C₂F₃O₂⁻", "spin": "singlet", "ωB97M-V_most_negative_donor's_charge_e": -0.73, "ωB97M-V_levels_eV": {"highest filled": -10.246, "lowest empty": 1.077}, "ωB97M-V_dipole_D": 6.32, "ωB97M-V_SMD_solvation_energy_kJ_per_mol": -242.4, "B3LYP-D4_zero_point_energy_kJ_per_mol": 67.6, "symmetry_number": 1, "searched": {"relaxations by the learned potential": 132, "constitutions ranked by DFT": 1, "forms that DFT began to relax": 2}, "its_clusters_with_outer_waters": [{"hydrogen_bonds_given_to_the_outer_waters": 0, "hydrogen_bonds_taken_from_them": 4, "ωB97M-V_charge_on_them_e": -0.23, "ωB97M-V_chemical_potential_less_that_with_no_outer_waters_kJ_per_mol": 12.7}, {"hydrogen_bonds_given_to_the_outer_waters": 0, "hydrogen_bonds_taken_from_them": 4, "ωB97M-V_charge_on_them_e": -0.25, "ωB97M-V_chemical_potential_less_that_with_no_outer_waters_kJ_per_mol": 9.7}, {"hydrogen_bonds_given_to_the_outer_waters": 0, "hydrogen_bonds_taken_from_them": 4, "ωB97M-V_charge_on_them_e": -0.25, "ωB97M-V_chemical_potential_less_that_with_no_outer_waters_kJ_per_mol": 10.7}]}, {"species": "[Cu(C₂F₃O₂)(H₂O)₅]⁺", "spin": "doublet", "spins_tried": ["doublet"], "ωB97M-V_⟨S²⟩": 0.751, "coordination_number": 6, "shape": "octahedral", "opposite_each_other": ["H₂O and H₂O", "H₂O and H₂O", "H₂O and carboxyl O of C₂F₃O₂"], "bonds_to_the_centre": [{"donor": "carboxyl O of C₂F₃O₂", "B3LYP-D4_lengths_Å": [1.986], "ωB97M-V_bond_orders": [0.22]}, {"donor": "H₂O", "B3LYP-D4_lengths_Å": [2.021, 2.036, 2.04, 2.33, 2.35], "ωB97M-V_bond_orders": [0.19, 0.17, 0.16, 0.07, 0.07]}], "ωB97M-V_charges_e": {"Cu": 1.46, "C₂F₃O₂": -0.77, "H₂O, on average": 0.06}, "ωB97M-V_spin_on_the_centre": 0.8, "most_positive_proton": {"on": "O", "ωB97M-V_charge_e": 0.44, "B3LYP-D4_bond_length_Å": 0.973}, "ωB97M-V_levels_eV": {"highest filled": -10.924, "lowest empty": -0.921}, "ωB97M-V_dipole_D": 22.35, "ωB97M-V_SMD_solvation_energy_kJ_per_mol": -381.4, "B3LYP-D4_zero_point_energy_kJ_per_mol": 392.5, "symmetry_number": 4, "searched": {"relaxations by the learned potential": 176, "constitutions ranked by DFT": 15, "forms that DFT began to relax": 9}, "other_forms": [{"form": "[Cu(C₂F₃O₂)(H₂O)₄]⁺", "spin": "doublet", "shape": "square pyramidal", "donors": {"carboxyl O of C₂F₃O₂": 1, "H₂O": 4}, "free_energy_above_it_with_no_outer_waters_kJ_per_mol": {"ωB97M-V": 1.7, "PBE0-D3(BJ)": -1.7, "r²SCAN-D4": 0.8, "LC-ωPBE-D3(BJ)": -4.5}}, {"form": "[Cu(C₂F₃O₂)(H₂O)₃]⁺", "spin": "doublet", "shape": "square planar", "donors": {"carboxyl O of C₂F₃O₂": 1, "H₂O": 3}, "free_energy_above_it_with_no_outer_waters_kJ_per_mol": {"ωB97M-V": 21.1, "PBE0-D3(BJ)": 15.3, "r²SCAN-D4": 21.2, "LC-ωPBE-D3(BJ)": 10.6}}], "B3LYP-D4_harmonic_wavenumbers_cm⁻¹": "15 22 25 30 61 64 76 85 87 101 110 113 123 152 154 160 174 177 202 219 260 266 271 300 325 364 370 379 399 401 432 489 493 516 517 611 641 645 657 722 794 833 936 1104 1153 1203 1464 1570 1573 1574 1577 1577 1694 3279 3732 3736 3763 3764 3780 3806 3812 3841 3842", "B3LYP-D4_atoms_Å": "Cu 0.000 0.000 0.000; O 1.686 0.035 -1.050; C 1.816 0.248 -2.289; C 3.293 0.083 -2.770; F 4.079 1.023 -2.210; F 3.407 0.194 -4.098; F 3.784 -1.118 -2.414; O 0.963 0.562 -3.124; O 1.132 -0.734 1.530; O 0.378 2.150 0.815; O -1.623 -0.145 1.220; O -1.114 0.797 -1.486; O -0.455 -2.177 -0.759; H 0.647 -1.322 2.133; H 1.896 -1.249 1.217; H 0.469 2.192 1.780; H -0.336 2.773 0.607; H -2.107 0.695 1.307; H -2.276 -0.788 0.893; H -1.900 0.264 -1.691; H -0.524 0.756 -2.286; H -0.737 -2.804 -0.074; H -1.164 -2.204 -1.421", "its_clusters_with_outer_waters": [{"hydrogen_bonds_given_to_the_outer_waters": 9, "hydrogen_bonds_taken_from_them": 5, "ωB97M-V_charge_on_them_e": 0.38, "B3LYP-D4_bonds_to_the_centre_Å": {"carboxyl O of C₂F₃O₂": [2.022], "H₂O": [1.996, 2.01, 2.053, 2.409, 2.423]}, "ωB97M-V_chemical_potential_less_that_with_no_outer_waters_kJ_per_mol": -12.7}], "the_first_cluster's_B3LYP-D4_atoms_Å": "Cu 0.000 0.000 0.000; O 1.828 -0.325 -0.801; C 2.181 -0.185 -1.998; C 3.638 -0.644 -2.319; F 4.220 -1.295 -1.306; F 4.405 0.424 -2.617; F 3.650 -1.459 -3.391; O 1.546 0.278 -2.959; O 0.700 -1.046 1.567; O 0.512 2.176 0.936; O -1.820 0.276 0.908; O -0.589 1.100 -1.558; O -0.806 -2.026 -1.022; H 0.097 -0.965 2.344; H 1.579 -0.663 1.888; H 0.638 2.123 1.912; H -0.347 2.621 0.796; H -2.093 1.225 0.766; H -2.513 -0.295 0.486; H -1.451 0.790 -1.937; H 0.089 0.933 -2.257; H -0.183 -2.717 -0.705; H -0.710 -1.952 -2.001; O -2.844 0.142 -2.739; H -3.207 -0.433 -2.031; H -2.230 -0.439 -3.246; O -2.227 2.874 0.447; H -2.653 2.925 -0.448; H -2.798 3.380 1.045; O 2.640 2.849 -0.610; H 1.838 2.681 -0.055; H 2.797 3.803 -0.548; O -3.426 2.828 -2.012; H -3.043 3.449 -2.650; H -3.239 1.939 -2.382; O 0.856 1.713 3.626; H 0.123 1.071 3.768; H 0.775 2.381 4.323; O 2.853 0.047 2.587; H 2.340 0.739 3.056; H 3.427 0.530 1.940; O -1.079 -0.246 3.484; H -1.615 -0.029 2.688; H -1.662 -0.714 4.100; O -3.342 -1.435 -0.499; H -3.987 -2.088 -0.188; H -2.489 -1.915 -0.660; O -0.738 -1.418 -3.694; H 0.072 -0.875 -3.702; H -0.644 -2.070 -4.428; O 4.449 1.337 0.772; H 5.072 1.932 1.214; H 3.847 1.930 0.254; O 1.073 -3.523 0.333; H 0.764 -4.272 0.864; H 1.014 -2.742 0.927; O -0.484 -3.238 -5.738; H -0.441 -4.156 -5.426; H -1.238 -3.225 -6.350"}], "run_times": ["a search by a learned potential (OrbMol-v2, with a cheap continuum), with single points by B3LYP-D4 in C-PCM water in PySCF, 3 runs (3 to 19 atoms): 18 to 197 s each on 8 vCPUs (AMD EPYC, Intel Xeon).", "relaxation of the likeliest forms by B3LYP-D4 in C-PCM water, in PySCF (19 atoms): 597 s on 8 vCPUs (AMD EPYC).", "a search by a learned potential (OrbMol-v2, with a cheap continuum), with single points and forces by B3LYP-D4 in C-PCM water in PySCF, 2 runs (19 to 23 atoms): 230 to 738 s each on 8 vCPUs (AMD EPYC).", "relaxation of the likeliest forms by B3LYP-D4 in C-PCM water, in PySCF, 2 runs (3 to 7 atoms): 17 to 52 s each on 4 vCPUs (AMD EPYC).", "vibrations by B3LYP-D4 in C-PCM water, in PySCF, 2 runs (3 to 7 atoms): 5 to 68 s each on 4 vCPUs (AMD EPYC).", "def2-TZVPD single points in PySCF, in four functionals in SMD water, and in ωB97M-V also in C-PCM and a vacuum, 11 runs (3 to 23 atoms): 11 to 1,947 s each on 4 vCPUs (AMD EPYC, Intel Xeon).", "vibrations by B3LYP-D4 in C-PCM water, in PySCF, 6 runs (13 to 23 atoms): 98 to 1,086 s each on 16 vCPUs (AMD EPYC, Intel Xeon).", "a search of outer waters by a learned potential (OrbMol-v2, with a cheap continuum), 7 runs (43 to 59 atoms): 445 to 1,656 s each on 32 vCPUs (AMD EPYC, Intel Xeon).", "relaxation with outer waters by B3LYP-D4 in C-PCM water, in PySCF, 6 runs (43 to 55 atoms): 637 to 1,263 s each on 16 vCPUs (AMD EPYC).", "vibrations with outer waters by B3LYP-D4 in C-PCM water, in PySCF, 17 runs (43 to 59 atoms): 1,375 to 2,954 s each on 32 vCPUs (AMD EPYC, Intel Xeon).", "def2-TZVPD single points in PySCF, in three functionals in SMD water, 6 runs (43 to 55 atoms): 698 to 1,498 s each on 16 vCPUs (AMD EPYC).", "relaxation of the likeliest forms by B3LYP-D4 in C-PCM water, in PySCF (23 atoms): 1,352 s on 16 vCPUs (Intel Xeon).", "relaxation with outer waters by B3LYP-D4 in C-PCM water, in PySCF (59 atoms): 1,398 s on 32 vCPUs (AMD EPYC).", "def2-TZVPD single points in PySCF, in three functionals in SMD water (59 atoms): 1,670 s on 32 vCPUs (Intel Xeon)."]}